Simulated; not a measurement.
{"formula": "IrPdZnIn", "space_group": "Pmmm", "property": "plasma frequency and Fermi velocity", "method": {"name": "r²SCAN", "program": "The DFT code and BoltzTraP2 26.3.1", "known_error": "In our tests on 28 metals, its plasma frequencies missed the measured ones by 13% in the median and were mostly too high, most of all in the magnets Fe and FeSn, at 1.7 and 2.6 times the measured."}, "notes": ["BoltzTraP2 interpolated the bands from 3542 irreducible k-points. The sums over the Fermi surface are at 300 K, without spin–orbit coupling. The plasma frequency is Drude's, unscreened. All electrons are taken to have one mean free path λ, which isn't calculated. Correlations that make electrons heavier are left out."], "caution": "The crystal's structure or ground state is in some doubt; see the notes after the results.", "values": {"plasma_frequency_eV": 5.18, "rms_fermi_velocity_1e5_m_per_s": 7.55, "resistivity_times_mean_free_path_1e-16_ohm_m2": 15.5, "lowest_plasma_frequency_eV": 4.46, "highest_plasma_frequency_eV": 6.32, "resistivity_times_mean_free_path_along_best_axis_1e-16_ohm_m2": 9.99, "resistivity_times_mean_free_path_along_worst_axis_1e-16_ohm_m2": 21.3}, "structure": {"cell": {"a": 3.478, "b": 4.2, "c": 4.226}, "sites": [["Ir", "1a", 0, 0, 0], ["Pd", "1g", 0, 0.5, 0.5], ["Zn", "1f", 0.5, 0.5, 0], ["In", "1d", 0.5, 0, 0.5]], "relaxed_in": "r²SCAN", "starting_structure": "a calculated one from the Alexandria database"}, "ground_state": {"method": "r²SCAN", "program": "dft", "energy_above_hull_meV_per_atom": 66, "magnetic_order": "none"}, "notes_on_the_results": {"notes": ["The plasma frequency is 6.32 eV along a, 4.54 along c and 4.46 along b, with a root mean square of 5.18. On their own k-mesh, these sums have 0.28 states per eV and atom at the Fermi level.", "The resistivity times λ is 9.99 × 10⁻¹⁶ Ω m² along a, 21.3 along b and 21.3 along c, with a harmonic mean of 15.5.", "The remaining notes are on the crystal's structure and ground state.", "Started from a learned potential's guess instead, DFT relaxes the crystal into another form, with space group Pmmm and 15.46 Å³ per atom, which is 11 meV per atom lower, and which the energy above the hull doesn't count."]}, "run_times": {"this_property": ["r²SCAN single point with band energies, 5 runs (4 atoms, 686 k-points): from 19 s to 26 s (both of those: bands at 320 k-points) on 4 vCPUs (Intel Xeon), summing to 1.9 min.", "r²SCAN single point with band energies, 3 runs (4 atoms, 686 k-points): from 10 s (bands at 1,344 k-points) to 26 s (bands at 1,771 k-points) on 16 vCPUs (Intel Xeon), summing to 49 s.", "BoltzTraP2, band interpolation and Boltzmann transport, 3 runs (4 atoms, 4 bands): from 12 s (205 irreducible k-points) to 18 s (1,344 irreducible k-points) on 4 vCPUs (AMD EPYC), summing to 42 s.", "BoltzTraP2, band interpolation and Boltzmann transport (4 atoms, 4 bands, 3,542 irreducible k-points): 37 s on 32 vCPUs (AMD EPYC).", "Together these used 43 vCPU-minutes."]}}